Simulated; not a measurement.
{"formula": "AgMn2InTe4", "space_group": "I-42m", "property": "altermagnetism and spin splitting", "method": {"name": "r²SCAN+rVV10", "program": "dft", "known_error": "Its classing of a given order agreed with a second analysis for all 137 antiferromagnets in our tests, and r²SCAN overstated the largest splitting by 40% in the one metal that we set against photoemission (Yang et al., arXiv:2405.12575)."}, "notes": ["A mean splitting is over a k-mesh with points where symmetry allows no splitting, which in our tests made it typically 5% too low, and can hide most of a small one.", "The remaining notes are on the crystal's structure and ground state.", "Without a U, the gap in r²SCAN+rVV10 of a compound with moments on an open d shell can be several times too narrow.", "With spin–orbit coupling a gap in r²SCAN+rVV10 is usually too narrow, so it needn't be nearer the real one than the gap without.", "r²SCAN+rVV10 can choose the wrong magnetic order, or give one to a crystal that really has none."], "structure": {"cell": {"a": 6.384, "c": 12.572}, "sites": [["Ag", "2a", 0, 0, 0], ["Mn", "4d", 0, 0.5, 0.25], ["In", "2b", 0, 0, 0.5], ["Te", "8i", 0.2485, 0.2485, 0.1302]], "relaxed_in": "r²SCAN+rVV10", "starting_structure": "a calculated one from the Materials Project"}, "values": {"is_altermagnet": true, "largest_spin_moment_within_a_sphere_μB": 4.32, "wave_type": "g", "mean_splitting_in_the_top_1_eV_of_filled_states_eV": 0.028, "mean_splitting_in_the_bottom_1_eV_of_empty_states_eV": 0.01, "largest_splitting_in_those_filled_states_eV": 0.319, "is_clearly_below_other_sorts_of_order": true, "best_other_order_less_best_altermagnet_meV_per_magnetic_atom": 5.9}, "ground_state": {"method": "r²SCAN+rVV10", "program": "dft", "energy_above_hull_meV_per_atom": 14, "magnetic_order": "antiferromagnetic"}, "notes_on_the_results": {"notes": ["In the calculated order, spins are opposed in all of the Mn–Mn pairs at 4.51 Å and in all at 6.29 Å. The real crystal's pattern can be another.", "It is an altermagnet, of g-wave type. No translation or inversion takes one spin's atoms to the other's, but a twofold rotation does. So the two spins' bands are split, with a sign that changes across four surfaces through Γ. Of the orders that were searched, the best that isn't an altermagnet lies 5.9 meV per Mn higher. That compares the best order of each sort on the structure and k-points of the search's rougher runs, and so leaves out what each gains by relaxing. An order that alternates from cell to cell is no altermagnet. For each of the 3 distinct ways to double the cell, the one that is most like this order was also run, with no atom moved from this order's own relaxed structure. The lowest of those, which alternates across the (001) planes, lies 6.3 meV per Mn higher. The energy that is given for the best other order counts the lowest of the doubled cells too.", "The splittings leave out spin–orbit coupling, and are between each band and the same band of the other spin at its k-point. The largest splitting found in the top 1 eV of the filled states is 0.32 eV, between −0.95 and −0.64 eV from the valence top, at a point near k = (0.4, 0.2, 0). Bands are paired in order of energy, which understates a splitting where they cross. Here k is in the reciprocal axes of the conventional cell."]}, "run_times": {"this_property": ["r²SCAN+rVV10 single point (8 atoms, 128 k-points, spin-polarised): 20 s on 4 vCPUs (AMD EPYC).", "r²SCAN+rVV10 single point, 3 runs (16 atoms, 64 k-points, spin-polarised): 20 to 35 s each on 16 vCPUs (AMD EPYC), summing to 80 s.", "Together these used 23 vCPU-minutes."]}}